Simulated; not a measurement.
{"formula": "RbAuF2", "space_group": "P6_3/mmc", "property": "band gap", "method": {"name": "HSE06, without phonons or spin–orbit coupling, but for the values that name the coupling", "program": "dft"}, "notes": ["The change that spin–orbit coupling makes to the gap is from HSE06 made self-consistent with it."], "structure": {"cell": {"a": 4.305, "c": 12.879}, "sites": [["Rb", "2a", 0, 0, 0], ["Au", "2c", "1/3", "2/3", 0.25], ["F", "4f", "1/3", "2/3", 0.0963]], "relaxed_in": "r²SCAN", "starting_structure": "a calculated one from the Alexandria database"}, "values": {"band_gap_eV": 4.55, "gap_type": "indirect", "valence_top_at": "H", "conduction_bottom_at": "Γ", "least_direct_gap_eV": 5.26, "least_direct_gap_at": "Γ", "band_gap_with_spin_orbit_eV": 4.34, "least_direct_gap_with_spin_orbit_eV": 4.9}, "ground_state": {"method": "r²SCAN", "program": "dft", "energy_above_hull_meV_per_atom": 105, "band_gap_eV": 3.57, "band_gap_with_spin_orbit_eV": 3.32, "magnetic_order": "none"}, "notes_on_the_results": {"on_the_method": {"known_error": "In our tests on ten ionic halides to which it gave 4 to 6 eV, HSE06 was 1.1 to 2.6 eV narrower than the measured band gap."}}, "run_times": {"this_property": ["HSE06 single point with band energies, 3 runs (8 atoms): from 11 s (50 k-points, bands at 1 k-point) to 14 s (50 k-points, bands at 4 k-points) on 16 vCPUs (Intel Xeon), summing to 36 s.", "HSE06+SOC single point with band energies (8 atoms, 32 k-points, bands at 1 k-point): 92 s on 16 vCPUs (Intel Xeon).", "Together these used 34 vCPU-minutes."]}}